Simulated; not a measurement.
{"step": "SiBrI2* → SiBrI* + I*", "face": "tetragonal MoSi₂(110)", "about": "Part of a network of reactions for the thermal atomic layer deposition of MoSi2 on itself. The slab was cut from the crystal at rev-vdW-DF2's lattice (a = 3.215, c = 7.867 Å), and is 6.8 Å thick, with its lowest 50% of atoms held and Mo and Si outermost. In rev-vdW-DF2 its surface energy is 8% above that of the lowest face that was tried, (112), at chemical potentials midway between those of the film's equilibria with its two neighbouring solids. In rev-vdW-DF2's tests of this slab with Cl, CO and an adatom, a finer k-mesh than the energies' moved an energy of adsorption by up to 0.005 eV (0.2%), a wider cell (where the site was the same) by 0.007 eV (0.3%), and more held layers by 0.04 eV (2.1%), where the percentages are of those energies' mean size. The film is taken to be this form of the crystal, though it may grow in another, or be amorphous.", "method": "Plane-wave PAW DFT in our DFT code. rev-vdW-DF2 made the structures and vibrations, from starts that learned potentials proposed, and r²SCAN+rVV10, optB88-vdW and RPBE are single points on those structures. optB88-vdW is close kin to rev-vdW-DF2, so their agreement shows little, and RPBE has no dispersion, so it binds large fragments too weakly. A star marks what is adsorbed. Each fragment is alone in its cell on a clean face, where a film that grows is crowded and rough. Energies are electronic, with no zero-point energy unless they say so. The slab is Mo28Si56, with its lowest 42 atoms held, in a cell of 1.25 nm² by 25 Å, with a dipole correction. Its k-mesh is 2×2 shifted for structures and 3×3 for energies, which are extrapolated from a Gaussian smearing of 0.2 eV. Each energy had a search for lower electronic states. rev-vdW-DF2's also tested for a magnet, and the other methods have spin only where it found one. Wavenumbers are with the slab held still, so by the reduced mass the stretch of a bond to one of its atoms is too low, by up to about half where that atom is much the lighter. Reactants and products are each at their lowest found, and apart, from runs that aren't among those timed here. Atoms count as bonded within 1.22 times the sum of their covalent radii plus 0.1 Å, and hollows of different stacking aren't told apart.", "search": "The learned potential PET-MAD began 18 scans and 40 guesses with the bonds half made, and refined the lowest, which it also tried at 24 other places. Another learned potential climbed from 32 copies of the lowest tops. DFT tried 3 of the lowest paths, and a lower one may exist. Moves between sites and conformers are taken to be faster than the step. One calculator jumped between all these structures, which is the likely cause of any warning on its trajectory's energy.", "known_errors": ["Against 15 barriers of small molecules on Ru, Rh, Ir and NiAl, derived from measurements (three are those of functionals that match molecular beams, one of them RPBE), the mean absolute error was 0.41 eV (46% of the mean size) in rev-vdW-DF2, 0.50 (55%) in r²SCAN+rVV10, 0.35 (39%) in optB88-vdW and 0.16 (18%) in RPBE. On average rev-vdW-DF2 put the 7 from the gas 0.56 eV (77%) too low, the 5 splittings on the surface 0.29 eV (31%) too low and the 3 recombinations 0.28 eV (22%) too high. In rev-vdW-DF2, 29 differences between them of over 0.2 eV (0.87 on average) were 58% off, and 86% had the right sign. So rev-vdW-DF2 missed our pass mark (0.2 eV and 25%, with differences under 50% off and 85% right in sign). RPBE met it. Trends between faces are barely tested. No measured case had a halogen, a precursor or a large ligand, or was on Mo or a silicide.", "A random 162 steps were searched again on PET-MAD alone, about three times as hard and from another seed. In rev-vdW-DF2 its top was over 0.1 eV lower (about 14% of a typical barrier) in 24, and that much higher in 11. Only 10 of the lower ones were converged saddles that lead to the products, and those were at most 0.5 eV lower.", "As a test of the program alone, VASP made r²SCAN+rVV10 single points on the same structures for 1099 steps of smaller fragments without spin. Its barriers differed from our DFT code's by a mean 0.004 eV (0.6% of their mean size), and by at most 0.03."], "outcome": "The top is a saddle that was converged on DFT's forces, with a negative curvature along its mode. DFT relaxations from its two sides gave the structures before and after it. Those could stop at 0.05 eV/Å, so either may be a shelf and no true minimum.", "top_above_the_reactants_eV": {"rev-vdW-DF2": 0.11, "r²SCAN+rVV10": 0.14, "optB88-vdW": 0.1, "RPBE": 0.12, "range": "0.04 eV, 34% of their mean size (0.04 eV without RPBE)"}, "reaction_energy_eV": {"rev-vdW-DF2": -0.2, "r²SCAN+rVV10": -0.17, "optB88-vdW": -0.23, "RPBE": -0.11, "range": "0.12 eV, 68% of their mean size (0.06 eV without RPBE)", "signs": "agree"}, "rates": {"about": "By transition-state theory, at kT/h over the highest in free energy of the top and the two sides, with no tunnelling, diffusion or count of equivalent paths. Where two fragments meet, a constant is per site, and is to be multiplied by both coverages. The adsorbate's atoms vibrate harmonically on a rigid slab, with imaginary modes and those under 50 cm⁻¹ raised to that, which understates the entropy of what is loosely bound.", "°C": [200, 300, 400], "forward": {"rev-vdW-DF2_zero_point_change_to_the_top_eV": 0.0, "rev-vdW-DF2_prefactor_over_the_top_at_300_°C_per_s": "2.2e+12", "log10_rate_constant_per_s": {"rev-vdW-DF2": [11.2, 11.4, 11.5], "r²SCAN+rVV10": [10.8, 11.1, 11.3], "optB88-vdW": [11.3, 11.5, 11.6], "RPBE": [11.1, 11.3, 11.5], "range": [0.5, 0.4, 0.3], "range_without_RPBE": [0.5, 0.4, 0.3]}}, "backward": {"rev-vdW-DF2_zero_point_change_to_the_top_eV": 0.0, "rev-vdW-DF2_prefactor_over_the_top_at_300_°C_per_s": "2.0e+12", "log10_rate_constant_per_s": {"rev-vdW-DF2": [9.0, 9.6, 10.0], "r²SCAN+rVV10": [9.0, 9.6, 10.0], "optB88-vdW": [8.7, 9.4, 9.8], "RPBE": [9.9, 10.3, 10.6], "range": [1.2, 0.9, 0.8], "range_without_RPBE": [0.3, 0.2, 0.2]}}}, "in_rev-vdW-DF2": {"apart": {"SiBrI2*": "Si to 1 Mo and 1 Si; I to 1 Mo (×2)", "SiBrI*": "Br to 1 Mo; Si to 1 Mo and 2 Si; I to 1 Mo", "I*": "I to 1 Mo"}, "along_the_path": {"before": {"eV_against_the_top_on_the_structures_mesh": -0.1, "parting_Si2–I4_Å": 2.82, "bonded": "Si to 1 Mo and 1 Si; I to 1 Mo (×2)"}, "top": {"eV_against_the_top_on_the_structures_mesh": 0.0, "parting_Si2–I4_Å": 3.73, "bonded": "Si to 1 Mo and 1 Si; I to 1 Mo (×2)"}, "after": {"eV_against_the_top_on_the_structures_mesh": -0.27, "parting_Si2–I4_Å": 5.93, "bonded": "Si to 2 Mo and 2 Si; I to 1 Mo (×2)"}}, "at_the_top": {"bonds_to_the_slab_Å": {"Si2–Mo(s)": [2.4], "Si2–Si(s)": [2.91], "I3–Mo(s)": [2.87], "I4–Mo(s)": [2.8]}, "own_bonds_Å": {"Br1–Si2": 2.25, "Si2–I3": 2.72}, "bader_charge_e": -0.55, "bader_charges_e": {"Br1": -0.62, "Si2": 0.79, "I3": -0.31, "I4": -0.41}, "work_function_eV": {"clean": 4.45, "with_it": 4.87}, "d_band_centre_of_the_bonded_atoms_when_clean_eV": -0.11, "largest_move_of_a_slab_atom_Å": 0.11, "wavenumbers_cm-1": "24i 26 33 43 56 78 106 110 115 129 230 445", "structure_Å": "Br1 0.00 0.00 4.20; Si2 -0.90 0.35 2.17; I3 -3.38 -0.64 2.67; I4 -2.97 3.40 2.71; Si(s) -1.71 -1.35 -0.05; Mo(s) -0.10 0.72 -0.06; Mo(s) -4.26 -0.73 -0.05; Mo(s) -3.43 3.68 -0.04"}}, "notes": ["Past the top further bonds part, to give SiBr* + 2 I*, so the path doesn't end at the equation's products, and any backward rate follows only from detailed balance."], "run_times": ["a search for a fragment's poses with the learned potential PET-MAD (88 atoms): 482 s on 16 vCPUs (Intel Xeon).", "a search for a step's saddles with the learned potential PET-MAD (88 atoms): 528 s on 16 vCPUs (AMD EPYC).", "rev-vdW-DF2 search for a saddle and its ends in our DFT code, with the learned potential PET-MAD choosing the steps, 2 runs (88 atoms): 473 to 1,006 s each on 16 vCPUs (Intel Xeon).", "rev-vdW-DF2 relaxation of a slab in our DFT code (84 atoms): 23 s on 16 vCPUs (AMD EPYC).", "rev-vdW-DF2 single point on a slab in our DFT code, with a search for lower electronic states, 3 runs (84 to 88 atoms): 23 to 426 s each on 16 vCPUs (AMD EPYC, Intel Xeon).", "r²SCAN+rVV10 single point on a slab in our DFT code, with a search for lower electronic states, 2 runs (84 to 88 atoms): 89 to 139 s each on 16 vCPUs (AMD EPYC, Intel Xeon).", "optB88-vdW single point on a slab in our DFT code, with a search for lower electronic states, 2 runs (84 to 88 atoms): 34 to 41 s each on 16 vCPUs (AMD EPYC).", "RPBE single point on a slab in our DFT code, with a search for lower electronic states, 2 runs (84 to 88 atoms): 29 to 37 s each on 16 vCPUs (AMD EPYC).", "searches for saddles and their ends with a learned potential, and not DFT (88 atoms): 13 s on one shared H100.", "rev-vdW-DF2 force constants of an adsorbate by finite differences in our DFT code (88 atoms): 923 s on 16 vCPUs (Intel Xeon)."]}